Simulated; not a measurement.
{"formula": "ZnBeTe2", "space_group": "Pmn2_1", "property": "Seebeck coefficient against doping and temperature", "of": {"carriers": "holes"}, "method": {"name": "Boltzmann equation at a constant relaxation time, on HSE06's bands with spin–orbit coupling, as our own script fitted them to its levels and r²SCAN's", "program": "The DFT code and BoltzTraP2 26.3.1", "known_error": "In our only tests with gaps over 1 eV in r²SCAN, on three oxides and TiCoSb, whose gaps reach 2.2 eV, it fell short of all 14 measured coefficients, typically by a third. Our checks add no k-points between the lines that a note describes, so a value can occasionally be off by several times what they show, above all where many bands cross near an edge, as in a supercell."}, "notes": ["Each mass is that of one parabolic band with as many holes and the same conductivity or Seebeck coefficient.", "The values without an axis are for grains of all orientations side by side.", "While one sign of carrier conducts, the coefficient depends on how the relaxation time changes with energy, and not on its length. The second set of values has scattering in proportion to the density of states, which in doped crystals missed measurements by more, nearly always falling short, and sometimes had the wrong sign.", "Doping only moves the Fermi level in the static crystal's bands, which is crude at 10²¹ per cm³. Phonon drag and polarons are left out, and whether the crystal can be so doped or so heated isn't calculated.", "The remaining notes are on the crystal's structure and ground state.", "The gap in r²SCAN+rVV10 is typically 20 to 30% too narrow, by our tests.", "With spin–orbit coupling a gap in r²SCAN+rVV10 is usually too narrow, so it needn't be nearer the real one than the gap without."], "structure": {"cell": {"a": 4.134, "b": 8.298, "c": 5.859}, "sites": [["Zn", "2a", 0, 0.1342, 0], ["Be", "2a", 0, 0.6169, 0.0014], ["Te", "2a", 0, 0.3887, 0.2672], ["Te", "2a", 0, 0.8625, 0.229]], "relaxed_in": "r²SCAN+rVV10", "starting_structure": "a calculated one from the Alexandria database"}, "values": {"net_doping_per_cm3": [1e+18, 1e+19, 1e+20, 1e+21], "seebeck_coefficient_microvolt_per_K": {"300 K": [400, 221, 95, 25], "600 K": [529, 335, 166, 50], "900 K": [597, 401, 216, 74]}, "seebeck_coefficient_with_scattering_by_density_of_states_microvolt_per_K": {"300 K": [312, 136, 49, 12], "600 K": [434, 243, 97, 24], "900 K": [507, 312, 142, 35]}, "seebeck_coefficient_by_axis_microvolt_per_K": {"a": {"300 K": [385, 204, 88, 24], "600 K": [515, 322, 161, 47], "900 K": [590, 394, 213, 70]}, "b": {"300 K": [427, 248, 104, 27], "600 K": [549, 353, 171, 53], "900 K": [606, 409, 219, 77]}, "c": {"300 K": [415, 234, 97, 26], "600 K": [537, 343, 167, 52], "900 K": [601, 404, 218, 77]}}, "conductivity_over_relaxation_time_1e18_per_ohm_m_s": {"300 K": [0.069, 0.65, 5.8, 45], "600 K": [0.06, 0.6, 5.6, 44], "900 K": [0.056, 0.55, 5.3, 43]}, "conductivity_over_relaxation_time_by_axis_1e18_per_ohm_m_s": {"a": {"300 K": [0.11, 1.0, 7.7, 60], "600 K": [0.086, 0.84, 7.4, 58], "900 K": [0.075, 0.75, 7.0, 56]}, "b": {"300 K": [0.037, 0.37, 4.3, 32], "600 K": [0.04, 0.4, 4.1, 32], "900 K": [0.039, 0.39, 3.9, 32]}, "c": {"300 K": [0.057, 0.56, 5.6, 43], "600 K": [0.055, 0.55, 5.3, 42], "900 K": [0.052, 0.52, 5.1, 41]}}, "fermi_level_below_the_valence_band_top_eV": {"300 K": [-0.05, 0.02, 0.13, 0.43], "600 K": [-0.17, -0.05, 0.11, 0.43], "900 K": [-0.32, -0.14, 0.07, 0.42]}, "conductivity_mass_in_electron_masses": {"300 K": [0.41, 0.43, 0.48, 0.62], "600 K": [0.47, 0.47, 0.5, 0.64], "900 K": [0.51, 0.51, 0.53, 0.66]}, "seebeck_mass_in_electron_masses": {"300 K": [0.48, 0.53, 0.73, 0.84], "600 K": [0.66, 0.67, 0.76, 0.84], "900 K": [0.74, 0.75, 0.79, 0.85]}, "highest_power_factor_over_relaxation_time_1e10_W_per_m_K2_s": {"300 K": 5.3, "600 K": 17, "900 K": 30}, "doping_at_that_power_factor_per_cm3": {"300 K": 1e+20, "600 K": 2e+20, "900 K": 3e+20}, "seebeck_coefficient_at_that_power_factor_microvolt_per_K": {"300 K": 92, "600 K": 118, "900 K": 135}, "with_a_coefficient_of_at_least_100_microvolt_per_K": {"highest_power_factor_over_relaxation_time_1e10_W_per_m_K2_s": {"300 K": 5.3}, "doping_at_that_power_factor_per_cm3": {"300 K": 9e+19}, "seebeck_coefficient_at_that_power_factor_microvolt_per_K": {"300 K": 100}}, "gap_of_these_bands_eV": 2.37}, "ground_state": {"method": "r²SCAN+rVV10", "program": "dft", "energy_above_hull_meV_per_atom": 13, "magnetic_order": "none"}, "notes_on_the_results": {"notes": ["The bands are r²SCAN's, corrected by a fit to HSE06's own levels at 57 k-points. Near the edges the fit misses a point that is left out of it by about 3 meV, on average.", "The bands have a gap of 2.37 eV, against a gap of 2.01 eV in r²SCAN with spin–orbit coupling.", "Within 0.3 eV of their top, the valence bands have maxima at Γ (one valley) and at Γ (one valley, 0.07 eV lower).", "The sums count the calculated bands' states within 1.2 eV of the band edges, with BoltzTraP2's limit on the Fermi function's argument (fd._FD_XMAX) set to 60. For the second set, our script finds the mean squared velocity at each energy in bins of 0.005 meV, on up to eight randomly shifted k-meshes.", "BoltzTraP2 interpolated the bands from 938 k-points that symmetry leaves distinct, and misses further points near the edges by about 1 meV. The crystal's lattice planes lie up to 8.3 Å apart, so each k-point near a band edge was put on a line of 12 across the zone, at right angles to those planes. As a check, the sums were repeated with lines of half as many, and with a Fourier series that is smoother from one line to the next, each time with other random shifts. That changes the given tables of Seebeck coefficients and conductivities by 2% or less, with a coefficient's size taken as at least 86 μV/K and at most 500.", "The highest power factor is sought among the dopings of 10¹⁷ to 10²¹ per cm³ that give the coefficient the carriers' own sign, and leave the Fermi level within 0.5 eV of the gap. At 300 K its coefficient is under 100 μV/K in size, so the carriers' own conduction of heat would leave a poor thermoelectric."]}, "run_times": {"this_property": ["r²SCAN single point, 2 runs (8 atoms): 7 s (48 k-points) and 15 s (210 k-points) on 4 vCPUs (AMD EPYC).", "r²SCAN single point with band energies, 2 runs (8 atoms, 48 k-points): 13 s (bands at 18 k-points) and 26 s (bands at 87 k-points) on 4 vCPUs (AMD EPYC).", "r²SCAN+SOC single point with band energies, 9 runs (8 atoms, 48 k-points): from 17 s (bands at 48 k-points) to 79 s (bands at 137 k-points) on 16 vCPUs, summing to 7.6 min.", "r²SCAN+SOC single point with band energies, 3 runs (8 atoms, 48 k-points): from 22 s (bands at 4 k-points) to 25 s (bands at 7 k-points) on 4 vCPUs (AMD EPYC), summing to 72 s.", "Gaussian-process model of a hybrid's correction to the bands, 3 runs: 2 to 3 s each on 4 vCPUs (Intel Xeon), summing to 8 s.", "HSE06+SOC single point with band energies, 2 runs (8 atoms, 16 k-points, light settings): 3.7 min (bands at 20 k-points) and 4.4 min (bands at 28 k-points) on 16 vCPUs (AMD EPYC).", "BoltzTraP2, band interpolation and Boltzmann transport, 3 runs (8 atoms, 14 bands): from 31 s (938 irreducible k-points) to 45 s (744 irreducible k-points) on 4 vCPUs (Intel Xeon), summing to 1.9 min.", "BoltzTraP2, band interpolation and search for valleys (8 atoms, 14 bands, 396 irreducible k-points): 15 s on 4 vCPUs (Intel Xeon).", "Together these used 4.5 vCPU-hours."]}}